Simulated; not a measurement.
{"formula": "C20H16ClNO", "space_group": "P-1", "property": "relaxed structure and formation energy", "method": {"name": "r²SCAN+rVV10", "program": "dft", "known_error": "On molecular and organic crystals with hydrogen in our tests, none with a Hubbard U, it put 14 formation energies 0.1 eV per atom below their measured enthalpies, and made volumes 5% too small, on average. Its competing phases and elements may have used any of our builds. Put on one zero, their energies agreed within 0.13 meV per atom in nine of ten, but about one magnetic run in fifty ended in another state."}, "notes": ["The hull is built from a list of measured and predicted phases of these elements, in the same method. Most of those were relaxed by a learned potential and then loosely by DFT, which in a few left the potential's cell as it was.", "The formation energy leaves out zero-point energy, which matters with so much hydrogen, and in our tests those of compounds rich in N–H bonds lay 0.06 to 0.19 eV per atom below their measured enthalpies.", "The cohesive energy is relative to free atoms, and not to free molecules.", "An organic compound can lie far above the hull and still keep, since its bonds change only over high barriers.", "The groups are judged by their atoms' distances, and leave out bonds to metals.", "A label such as C1 counts that element's sites, in the structure's order.", "The formation energy is relative to graphite, H₂ molecules, O₂ molecules, N₂ molecules and Cl₂ molecules.", "Our list of phases has no other structure of this formula, so none was compared."], "caution": "Some of these results are doubtful; see the notes after them.", "values": {"formation_energy_eV_per_atom": -0.055, "energy_above_hull_meV_per_atom": 218, "cohesive_energy_eV_per_atom": 5.2, "band_gap_eV": 1.85, "gap_is_direct": true, "least_direct_gap_eV": 1.85, "density_g_per_cm3": 1.47, "volume_Å3_per_atom": 9.31, "magnetic_order": "none", "covalent_groups_of_non_metals_per_formula_unit": {"C20H16ClNO": 1}, "dimensions_of_bonding": 0, "is_polar": false, "nearest_neighbours_Å": {"H–N": 1.01, "C–H": 1.08, "C–O": 1.22, "C–N": 1.37, "C–C": 1.38, "C–Cl": 1.74}, "neighbours": {"C1, C2, C6, C7, C8, C9, C10, C11, C12, C13, C16, C17, C19 and C20": "1 H at 1.08 to 1.09 Å and 2 C at 1.38 to 1.41 Å (C–C–C 120 to 121°)", "C3": "2 C at 1.39 Å (120° apart) and 1 Cl at 1.74 Å", "C4 and C15": "3 C at 1.39 to 1.53 Å", "C5": "1 O at 1.22 Å and 2 C at 1.48 and 1.54 Å", "C14": "1 H at 1.10 Å, 1 N at 1.44 Å and 2 C at 1.53 and 1.54 Å", "C18": "1 N at 1.37 Å and 2 C at 1.40 and 1.41 Å", "H1, H2, H3, H4, H5, H7, H8, H9, H10, H11, H12, H13, H14, H15 and H16": "1 C at 1.08 to 1.10 Å", "H6": "1 N at 1.01 Å, facing 1 O at 2.62 Å (N–H···O 142°), with 1 O to the side at 2.14 Å (N–H···O 106°)", "O": "1 C at 1.22 Å", "N": "1 H at 1.01 Å and 2 C at 1.37 and 1.44 Å (C–N–C 123°)", "Cl": "1 C at 1.74 Å"}, "lowest_mixture_of_other_formulas": [{"formula": "C", "share_of_atoms": 0.449}, {"formula": "CH4", "space_group": "I-43m", "share_of_atoms": 0.321, "formation_energy_eV_per_atom": -0.258, "structure_is_from": "the Materials Project"}, {"formula": "NH4Cl", "space_group": "P-43m", "share_of_atoms": 0.154, "formation_energy_eV_per_atom": -0.706, "structure_is_from": "the Materials Project"}, {"formula": "H2O", "space_group": "R-3", "share_of_atoms": 0.077, "formation_energy_eV_per_atom": -1.067, "structure_is_from": "the Materials Project"}], "energy_above_that_mixture_meV_per_atom": 218}, "structure": {"cell": {"a": 5.62, "b": 11.3, "c": 13.01, "alpha": 114.39, "beta": 100.14, "gamma": 95.87}, "sites": [["C", "2i", 0.0097, 0.2039, 0.0669], ["C", "2i", 0.0039, 0.6829, 0.3399], ["C", "2i", 0.0267, 0.6431, 0.2265], ["C", "2i", 0.0791, 0.9386, 0.1745], ["C", "2i", 0.1174, 0.0061, 0.3024], ["C", "2i", 0.1495, 0.1439, 0.8909], ["C", "2i", 0.1928, 0.2157, 0.0103], ["C", "2i", 0.2012, 0.7634, 0.4321], ["C", "2i", 0.2181, 0.878, -0.0029], ["C", "2i", 0.2337, 0.3088, 0.3984], ["C", "2i", 0.2446, 0.6865, 0.2048], ["C", "2i", 0.2493, 0.4233, 0.3826], ["C", "2i", 0.2633, 0.9477, 0.117], ["C", "2i", 0.367, 0.0953, 0.3784], ["C", "2i", 0.3918, 0.2213, 0.3606], ["C", "2i", 0.4144, 0.6337, 0.7079], ["C", "2i", 0.4234, 0.4516, 0.3279], ["C", "2i", 0.4266, 0.8046, 0.4129], ["C", "2i", 0.4299, 0.748, 0.6914], ["C", "2i", 0.4421, 0.7666, 0.2971], ["H", "2i", 0.0453, 0.2593, 0.1605], ["H", "2i", 0.0991, 0.2877, 0.4418], ["H", "2i", 0.168, 0.3488, 0.6436], ["H", "2i", 0.1265, 0.4911, 0.4132], ["H", "2i", 0.1799, 0.7957, 0.5199], ["H", "2i", 0.2147, 0.0909, 0.5129], ["H", "2i", 0.2598, 0.6572, 0.1161], ["H", "2i", 0.2906, 0.1531, 0.8464], ["H", "2i", 0.2756, 0.6111, 0.749], ["H", "2i", 0.3001, 0.8131, 0.7182], ["H", "2i", 0.3624, 0.8864, 0.9536], ["H", "2i", 0.3682, 0.2819, 0.0596], ["H", "2i", 0.3861, 0.2007, 0.719], ["H", "2i", 0.4432, 1.0085, 0.1654], ["H", "2i", 0.4325, 0.5398, 0.3138], ["H", "2i", 0.5142, 0.0428, 0.349], ["O", "2i", 0.0487, 0.0052, 0.6508], ["N", "2i", 0.3732, 0.122, 0.497], ["Cl", "2i", 0.2214, 0.4607, 0.8886]], "relaxed_in": "r²SCAN+rVV10", "before_relaxation": {"source": "a measured one from the Crystallography Open Database", "space_group": "P-1", "cell": {"a": 5.775, "b": 11.485, "c": 13.086, "alpha": 113.47, "beta": 100.39, "gamma": 97.29}, "sites": [["C", "2i", 0.0094, 0.2007, 0.0599], ["C", "2i", 0.011, 0.6822, 0.339], ["C", "2i", 0.0312, 0.6414, 0.2268], ["C", "2i", 0.08, 0.9389, 0.1788], ["C", "2i", 0.1187, 0.0075, 0.3058], ["C", "2i", 0.1462, 0.1406, 0.887], ["C", "2i", 0.1896, 0.2109, 0.0046], ["C", "2i", 0.2057, 0.7619, 0.43], ["C", "2i", 0.2152, 0.878, 0.0038], ["C", "2i", 0.2374, 0.3047, 0.3965], ["C", "2i", 0.2467, 0.6828, 0.2052], ["C", "2i", 0.2549, 0.4164, 0.3789], ["C", "2i", 0.2621, 0.9462, 0.1223], ["C", "2i", 0.365, 0.0965, 0.3813], ["C", "2i", 0.3911, 0.2206, 0.3618], ["C", "2i", 0.4169, 0.6359, 0.7074], ["C", "2i", 0.4266, 0.4456, 0.3258], ["C", "2i", 0.428, 0.802, 0.4112], ["C", "2i", 0.4341, 0.7478, 0.6893], ["C", "2i", 0.4416, 0.762, 0.2965], ["H", "2i", 0.0405, 0.2475, 0.1412], ["H", "2i", 0.1192, 0.2852, 0.4327], ["H", "2i", 0.1373, 0.3448, 0.6466], ["H", "2i", 0.1493, 0.4731, 0.4032], ["H", "2i", 0.1891, 0.7901, 0.5066], ["H", "2i", 0.251, 0.0962, 0.5136], ["H", "2i", 0.2596, 0.6568, 0.1283], ["H", "2i", 0.272, 0.1465, 0.8503], ["H", "2i", 0.2974, 0.6154, 0.7425], ["H", "2i", 0.3257, 0.8032, 0.7121], ["H", "2i", 0.3386, 0.8851, 0.9662], ["H", "2i", 0.3433, 0.2664, 0.0479], ["H", "2i", 0.4117, 0.21, 0.7187], ["H", "2i", 0.4184, 0.9985, 0.1656], ["H", "2i", 0.4365, 0.5213, 0.3123], ["H", "2i", 0.4965, 0.0511, 0.3579], ["O", "2i", 0.0449, 0.004, 0.6488], ["N", "2i", 0.3733, 0.1237, 0.4996], ["Cl", "2i", 0.2158, 0.4611, 0.8868]]}}, "measured": ["Measured at 120 K: a = 5.775 Å, b = 11.485 Å, c = 13.086 Å, α = 113.47°, β = 100.39° and γ = 97.29° (Batsanov et al., Acta Crystallographica C, 2006; COD 2015291). The relaxed volume is 4.9% smaller. In the measured cell, the relaxed fractional coordinates put every atom but H within 0.10 Å of its measured place, and every H within 0.27 Å. A measured place of H is often rough, above all where it was found with X-rays, which hardly see H and put it too near the atom that it is bonded to."], "notes_on_the_results": {"notes": ["DFT reaches this structure both by itself and after a learned potential has taken the relaxation's first steps. No distortion of lower symmetry was looked for, except any that an order of spins or orbitals brings, so the crystal may be unstable against one.", "The strongest bonds, judged by their lengths, form separate C₂₀H₁₆ONCl groups, and the shortest contact between those is H–H at 1.99 Å. Between atoms other than H it is C–C at 3.24 Å.", "No moments survive from a start with parallel spins.", "The band gap is direct, at the zone-boundary point k = (0.5, 0, −0.5). The valence bands are as high at the zone-boundary point k = (0.5, 0, 0), to within 0.01 eV. Here k is in the reciprocal axes of the conventional cell.", "In our tests on crystals of molecules, so narrow a gap in r²SCAN+rVV10 was typically 25 to 40% narrower than HSE06's, which may itself be too narrow."]}, "run_times": {"relaxation_and_ground_state": ["The learned potential PET-MAD, first guess at the structure, which DFT may not use (78 atoms): 66 s on 4 vCPUs (AMD EPYC).", "r²SCAN+rVV10 single point, 2 runs (78 atoms, 16 k-points, spin-polarised): 36 to 38 s each on 16 vCPUs (Intel Xeon).", "r²SCAN+rVV10 relaxation, 5 runs (78 atoms): from 14 s (16 k-points, 2 steps) to 51 s (16 k-points, 14 steps) on 16 vCPUs, summing to 2.8 min.", "r²SCAN+rVV10 single point with band energies, 2 runs (78 atoms, 16 k-points): 13 s (bands at 29 k-points) and 46 s (bands at 80 k-points) on 16 vCPUs.", "Together these used 84 vCPU-minutes."]}}